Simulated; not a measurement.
{"what": "the Si 2p XPS line, atom by atom", "series": ["the Si 2p line in this stack, by the atom's bonds and depth, with typical atoms of the commonest and the most unlike bondings", "the Si 2p line of a film, from that of the 4H-SiC beside it, by the film", "the Si 2p line of Si in each bonding at an interface, from that of the 4H-SiC there, by the stack"], "stack": "SiO₂ on 4H-SiC(11-20)", "model": "The clean cell has 247 atoms and is 10.7 × 10.1 Å in the plane. It repeats 15 Å of 4H-SiC and 11 Å of amorphous SiO₂, with no vacuum. In the plane the 4H-SiC has r²SCAN's lattice constant (a = 3.078 Å). The film is one small, fully bonded network of about 2.2 g/cm³, which stands in for the glass. Interface 1 has seven Si–O, four C–Si and three C–O bonds to the film. Interface 2 has seven Si–O, five C–Si and two C–O bonds to the film. The cell is one of 48 networks that were annealed by switching bonds under a model of springs, with four H atoms on chosen sorts of site. The learned potential PET-MAD relaxed the lowest, and r²SCAN chose among eight for a low energy, a clean gap, a small field in the channel and a usual density. The cell was aged until 47 anneals and pushes with PET-MAD proposed nothing that r²SCAN put 0.01 eV lower. r²SCAN then relaxed its atoms and its period. A real interface has many local structures, and this is only one.", "method": "XPS binding energies by ΔSCF in VASP 6.6.1, with plane waves to 420 eV and PAW potentials, in the screened hybrid HSE06, the meta-GGA r²SCAN and the GGA PBEsol, each self-consistent. A binding energy is the total energy with one core electron taken from one atom, less the ground state's, with the atoms held. The valence electrons relax about the hole. The hole is spherical and has no spin, and the other core electrons are frozen, so there are no multiplets, spin–orbit splittings, satellites or widths. The structures were relaxed beforehand in our DFT code's HSE06. The runs have the one k-point (¼, ¼, ¼). The electron leaves the cell, and the hole's periodic images are removed by this study's own solution of Komsa and Pasquarello's model, with the layers' calculated optical permittivities. That leaves a lone hole at its nearest interface, with the thick layer on each side going on for ever, and with any layer of under 8.5 Å between them as it is. No layer has free carriers. The PAW files are C, H, O and Si_GW. VASP's warning from BRMIX comes once, as a charged cell's run starts from neutral atoms' densities, and is harmless there. Where mixing didn't settle, a run went on by direct minimisation, and any error from FEXCP is that first try's.", "known_errors": "Against measurements, this study's HSE06 values (r²SCAN's at metals) were off on average by 0.32 eV (28.4%) in 55 shifts of atoms at interfaces or defects (with the right sign in 50 of the 51 of 0.3 eV or more), 0.33 eV (12.1%) in 16 shifts between layers (with the right sign in 16 of the 16 of 0.3 eV or more) and 0.42 eV (42% of a typical shift of 1 eV) in 38 lines counted from another element's or from a metal's Fermi level. Our marks are 25% with nine right signs in ten for each of the first two groups, and 0.5 eV for the third. By those, the first misses. Without GeO₂'s values, whose miss led us to change Ge's PAW file, the first group was 0.29 eV (26.6%) off, and the first misses. 49 more measured values have no calculated one. A measured peak's assignment to a bonding is itself often inferred, and some were measured on another shell, as Ga's and Ge's 3d. Of the shifts in the first two groups, Si's 36 were 0.20 eV (10.8%) off. As a test of the frozen core, HSE06's shifts between gas molecules were set against all-electron ΔSCF in PySCF: Si 2p was, on average over 5 shifts, 0.26 eV (12%) too large. In r²SCAN, a cell of twice the area moved six shifts in three clean stacks by up to 0.04 eV (4% of a shift of 1 eV), and a 4 × 4 mesh of k-points by up to 0.01. A shift between two layers includes this model's interface dipole. Its error can only be judged from the band offsets, which have the functional's own error too.", "conventions": "A shift is positive where the binding energy is higher, and counts from a layer's mean line in the clean stack: Si 2p from that of the 4H-SiC. A mean line is that of the layer's regular inner atoms, with their mean initial state and the mean screening of up to three of them. A shift's initial-state part is that of the core's Kohn–Sham level in the ground state, and its final-state part is the rest, which comes from how the hole is screened. Each binding energy is calculated as a difference from the same line in a gas, and put on an absolute scale by the measured Si 2p at 107.3 eV in SiH₄ (as given in Ozaki, arXiv:1607.05544, 2016). A shift uses no measured value. The valence edge of 4H-SiC is its bulk's, at the layer's middle in the clean stack, in each functional's own bands, and a crystal's includes spin–orbit coupling. Its distance from this cell's last filled level is our DFT code's, with r²SCAN's for PBEsol. A measurement from the Fermi level is higher by that level's height over the edge. An IAO charge is an atom's charge in our DFT code's intrinsic atomic orbitals, in HSE06, without the hole. Atoms keep their numbers in the clean stack. A depth counts from the plane that divides two layers, which an interface's own atoms can lie on either side of. Both interfaces are 4H-SiC(11-20) under SiO₂.", "mean_lines": [{"line": "Si 2p", "layer": "4H-SiC", "inner_atoms": 48, "of_which_a_hole_counts_in_the_mean": 1, "shift_eV": "the zero", "Si 2p binding energy from the valence edge of 4H-SiC, eV": {"HSE06": 99.23, "r²SCAN": 99.61, "PBEsol": 99.81}, "standard_deviation_of_their_initial_state_shifts_in_PBEsol_eV": 0.04, "slope_of_the_layer's_initial_state_shifts_along_z_in_PBEsol_eV_per_nm": -0.04, "part of the line that is screening by the other layers, in the continuum model, eV": 0.04}, {"line": "Si 2p", "layer": "amorphous SiO₂", "inner_atoms": 14, "of_which_a_hole_counts_in_the_mean": 3, "shift_eV": {"HSE06": 2.46, "r²SCAN": 2.53, "PBEsol": 2.36}, "Si 2p binding energy from the valence edge of 4H-SiC, eV": {"HSE06": 101.69, "r²SCAN": 102.14, "PBEsol": 102.17}, "standard_deviation_of_their_initial_state_shifts_in_PBEsol_eV": 0.17, "slope_of_the_layer's_initial_state_shifts_along_z_in_PBEsol_eV_per_nm": -0.17, "part of the line that is screening by the other layers, in the continuum model, eV": -0.17}], "atoms_with_a_hole": [{"atom": "Si149", "place": "0.8 Å into the 4H-SiC from interface 1", "bonds_angstrom": {"H162": 1.476, "C136": 1.823, "C156": 1.875, "C150": 1.915}, "iao_charge": 0.92, "Si 2p shift, eV": {"HSE06": -0.33, "r²SCAN": -0.31, "PBEsol": -0.3}, "parts_of_PBEsol's_shift_eV": {"initial_state": -0.54, "final_state": 0.24}}, {"atom": "Si189", "place": "1.7 Å into the amorphous SiO₂ from interface 1", "bonds_angstrom": {"O210": 1.582, "O197": 1.639, "O216": 1.642, "O205": 1.664}, "iao_charge": 1.8, "Si 2p shift, eV": {"HSE06": 2.01, "r²SCAN": 2.08, "PBEsol": 1.9}, "parts_of_PBEsol's_shift_eV": {"initial_state": 0.75, "final_state": 1.15}}, {"atom": "Si183", "place": "5.4 Å into the amorphous SiO₂ from interface 1", "bonds_angstrom": {"O195": 1.598, "O246": 1.605, "O203": 1.605, "O201": 1.618}, "iao_charge": 1.84, "Si 2p shift, eV": {"HSE06": 2.27, "r²SCAN": 2.35, "PBEsol": 2.19}, "parts_of_PBEsol's_shift_eV": {"initial_state": 0.56, "final_state": 1.63}}, {"atom": "Si169", "place": "5.4 Å into the amorphous SiO₂ from interface 2", "bonds_angstrom": {"O196": 1.606, "O194": 1.61, "O211": 1.622, "O223": 1.626}, "iao_charge": 1.85, "Si 2p shift, eV": {"HSE06": 2.59, "r²SCAN": 2.67, "PBEsol": 2.48}, "parts_of_PBEsol's_shift_eV": {"initial_state": 0.86, "final_state": 1.62}}, {"atom": "Si171", "place": "4.8 Å into the amorphous SiO₂ from interface 2", "bonds_angstrom": {"O212": 1.607, "O196": 1.611, "O231": 1.614, "O229": 1.626}, "iao_charge": 1.84, "Si 2p shift, eV": {"HSE06": 2.41, "r²SCAN": 2.49, "PBEsol": 2.32}, "parts_of_PBEsol's_shift_eV": {"initial_state": 0.74, "final_state": 1.58}}, {"atom": "Si180", "place": "0.6 Å into the amorphous SiO₂ from interface 2", "bonds_angstrom": {"O239": 1.623, "O200": 1.638, "O226": 1.651, "C10": 1.84}, "iao_charge": 1.65, "Si 2p shift, eV": {"HSE06": 1.7, "r²SCAN": 1.75, "PBEsol": 1.58}, "parts_of_PBEsol's_shift_eV": {"initial_state": 0.78, "final_state": 0.8}}, {"atom": "Si1", "place": "0.8 Å into the 4H-SiC from interface 2", "bonds_angstrom": {"O247": 1.649, "C20": 1.838, "C8": 1.896, "C2": 1.898}, "iao_charge": 1.27, "Si 2p shift, eV": {"HSE06": 0.58, "r²SCAN": 0.6, "PBEsol": 0.54}, "parts_of_PBEsol's_shift_eV": {"initial_state": 0.21, "final_state": 0.33}}, {"atom": "Si65", "place": "6.9 Å into the 4H-SiC from interface 2", "bonds_angstrom": {"C52": 1.882, "C72": 1.884, "C84": 1.885, "C66": 1.889}, "iao_charge": 1.07, "Si 2p shift, eV": {"HSE06": 0.01, "r²SCAN": 0.01, "PBEsol": 0.01}, "parts_of_PBEsol's_shift_eV": {"initial_state": 0.01, "final_state": 0.0}}], "agreement_of_the_functionals_on_those_shifts": {"margin": 0.1, "all methods": {"on_each_atom's_sign": {"agree": 7, "disagree": 0, "too_close_to_tell": 1}, "on_each_pair's_order": {"agree": 28, "disagree": 0}}, "r²SCAN against HSE06": {"on_each_atom's_sign": {"agree": 7, "disagree": 0, "too_close_to_tell": 1}, "on_each_pair's_order": {"agree": 28, "disagree": 0}, "mean_difference": 0.05, "mean_absolute_difference_as_percent_of_the_mean_size": 3.4, "mean_absolute_difference_in_changes_between_atoms_as_percent_of_their_mean_size": 2.8}, "PBEsol against HSE06": {"on_each_atom's_sign": {"agree": 7, "disagree": 0, "too_close_to_tell": 1}, "on_each_pair's_order": {"agree": 28, "disagree": 0}, "mean_difference": -0.065, "mean_absolute_difference_as_percent_of_the_mean_size": 4.9, "mean_absolute_difference_in_changes_between_atoms_as_percent_of_their_mean_size": 4.8}}, "PBEsol's initial-state shifts of all the Si atoms, with no hole": [{"layer": "4H-SiC", "bonded_to": "four C", "atoms": 64, "mean_eV": 0.0, "range_eV": [-0.14, 0.26]}, {"layer": "4H-SiC", "bonded_to": "three C and one H", "atoms": 2, "mean_eV": -0.49, "range_eV": [-0.54, -0.45]}, {"layer": "4H-SiC", "bonded_to": "three C and one O", "atoms": 14, "mean_eV": 0.14, "range_eV": [-0.13, 0.41]}, {"layer": "amorphous SiO₂", "bonded_to": "three O and one C", "atoms": 9, "mean_eV": 0.76, "range_eV": [0.6, 0.99]}, {"layer": "amorphous SiO₂", "bonded_to": "four O", "atoms": 17, "mean_eV": 0.77, "range_eV": [0.45, 1.08]}], "median minutes for one hole on 32 CPUs, with each functional starting from the last one's orbitals": {"PBEsol": 2.6, "r²SCAN": 3.6, "HSE06": 15.8}, "run_times": ["single points of the ground state in VASP, in PBEsol, then r²SCAN, then HSE06 (247 atoms): 1,082 s on 32 vCPUs (AMD EPYC).", "single points with a core hole in VASP, in PBEsol, then r²SCAN, then HSE06, 8 runs (247 atoms): 1,131 to 1,797 s each on 32 vCPUs (AMD EPYC)."]}